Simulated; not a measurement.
{"formula": "La6Ni2Ge", "space_group": "Immm", "property": "relaxed structure and formation energy", "method": {"name": "r²SCAN", "program": "dft", "known_error": "On alloys and other crystals with few anions or none in our tests, it missed measured formation enthalpies by 0.05 eV per atom and volumes by 1.5% on average. Its competing phases and elements may have used any of our builds. Put on one zero, their energies agreed within 0.13 meV per atom in nine of ten, but about one magnetic run in fifty ended in another state."}, "notes": ["A learned potential took the relaxation's first steps, and DFT finished it. No distortion of lower symmetry was looked for, except any that an order of spins or orbitals brings, so the crystal may be unstable against one.", "The hull is built from a list of measured and predicted phases of these elements, in the same method. Most of those were relaxed by a learned potential and then loosely by DFT, which in a few left the potential's cell as it was.", "In our tests the cohesive energies of 22 transition metals missed by 0.4 eV per atom on average, and a compound carries its elements' errors in proportion.", "The states at the Fermi level are averaged over about 0.1 eV.", "A label such as La1 counts that element's sites, in the structure's order.", "The formation energy is relative to double hcp La, ferromagnetic fcc Ni and diamond Ge.", "Our list of phases has no other structure of this formula, so none was compared."], "values": {"formation_energy_eV_per_atom": -0.329, "energy_above_hull_meV_per_atom": 76, "cohesive_energy_eV_per_atom": 4.41, "band_gap_eV": 0.0, "states_at_fermi_level_per_eV_per_atom": 0.89, "unenhanced_sommerfeld_coefficient_mJ_per_K2_per_mol_of_atoms": 2.1, "density_g_per_cm3": 6.6, "volume_Å3_per_atom": 28.63, "magnetic_order": "none", "dimensions_of_bonding": 3, "is_polar": false, "nearest_neighbours_Å": {"Ni–Ni": 2.65, "La–Ni": 2.84, "La–Ge": 3.08}, "neighbours": {"La1": "2 Ni at 2.86 and 3.63 Å, 2 Ge at 3.08 and 3.76 Å and 8 La at 3.52 to 3.84 Å", "La2": "3 Ni (1 at 2.84 and 2 at 2.90 Å), 1 Ge at 3.30 Å and 10 La at 3.61 to 3.98 Å", "La3": "3 Ni (2 at 2.95 and 1 at 3.41 Å), 2 Ge at 3.29 and 3.91 Å and 10 La at 3.52 to 3.98 Å", "Ni1 and Ni2": "1 Ni at 2.65 to 2.73 Å and 8 La (6 at 2.84 to 2.95 and 2 at 3.41 to 3.63 Å)", "Ge1": "12 La (4 at 3.30, 4 at 3.76 and 4 at 3.91 Å) [icosahedron]", "Ge2": "8 La (4 at 3.08 and 4 at 3.29 Å) [distorted cube]"}, "shortest_distances_of_other_pairs_Å": {"Ni–Ge": 3.93}, "lowest_mixture_of_other_formulas": [{"formula": "La7Ni3", "space_group": "P6_3mc", "share_of_atoms": 0.556, "formation_energy_eV_per_atom": -0.2, "structure_is_from": "the Materials Project"}, {"formula": "La5NiGe2", "space_group": "Pbam", "share_of_atoms": 0.444, "formation_energy_eV_per_atom": -0.659, "structure_is_from": "Alexandria"}], "energy_above_that_mixture_meV_per_atom": 76}, "structure": {"cell": {"a": 9.148, "b": 10.595, "c": 10.634}, "sites": [["La", "8l", 0, 0.2986, 0.2089], ["La", "8m", 0.1979, 0, 0.1695], ["La", "8n", 0.2962, 0.3245, 0], ["Ni", "4g", 0, 0.1287, 0], ["Ni", "4i", 0, 0, 0.3755], ["Ge", "2b", 0, 0.5, 0.5], ["Ge", "2d", 0.5, 0, 0.5]], "relaxed_in": "r²SCAN", "before_relaxation": {"source": "a calculated one from the Alexandria database", "space_group": "Immm", "cell": {"a": 9.241, "b": 10.516, "c": 10.604}, "sites": [["La", "8l", 0, 0.302, 0.2168], ["La", "8m", 0.1972, 0, 0.1706], ["La", "8n", 0.2925, 0.3231, 0], ["Ni", "4g", 0, 0.1333, 0], ["Ni", "4i", 0, 0, 0.376], ["Ge", "2b", 0, 0.5, 0.5], ["Ge", "2d", 0.5, 0, 0.5]]}}, "notes_on_the_results": {"notes": ["No lower state came from starting with parallel or opposed spins."]}, "run_times": {"relaxation_and_ground_state": ["The learned potential PET-OMat, first guess at the structure, which DFT may not use (18 atoms): 8 s on 4 vCPUs (AMD EPYC).", "r²SCAN single point, 2 runs (18 atoms): 38 s (72 k-points, light settings) and 1.9 min (3×3×3 k-mesh, spin-polarised) on 4 vCPUs (Intel Xeon).", "r²SCAN single point, 10 runs (18 atoms): from 29 s to 2.3 min (both of those: 72 k-points, spin-polarised, light settings) on 16 vCPUs (Intel Xeon), summing to 10 min.", "r²SCAN relaxation (18 atoms, 72 k-points, 7 steps): 21 s on 16 vCPUs (AMD EPYC).", "r²SCAN single point with band energies (18 atoms, 96 k-points, bands at 107 k-points): 77 s on 16 vCPUs (Intel Xeon).", "Together these used 3.4 vCPU-hours."]}}